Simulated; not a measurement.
{"formula": "CeNi2Al3", "space_group": "P6/mmm", "property": "cell", "units": {"volume": "Å³ per atom", "a": "Å", "c": "Å"}, "notes": ["A calculated cell leaves out zero-point and thermal expansion, unless its method names them.", "The starting structure is a calculated one from the Materials Project, with 6 atoms in the primitive cell.", "Each ground state has the lowest of a few collinear magnetic orders, which needn't be the real crystal's.", "A method without structure_from relaxed the crystal itself. Its time sums all of its runs on this crystal, with any search of magnetic orders. A method with structure_from starts from that ground state, whose runs its time leaves out, and so does one with relaxed_again_from, which then relaxes the crystal by its own method. Runs on elements and free atoms, which many crystals share, are mostly left out too. Machines differ, so like runs' times can differ severalfold. K-points are counted before symmetry."], "calculated": {"the local density approximation": [{"method": "LDA", "program": "our DFT code", "values": {"volume": 15.36, "a": 5.187, "c": 3.954}, "magnetic_order": "none", "vCPU_hours": 0.27, "longest_run": "Our DFT code, LDA single point (12 atoms, 240 k-points, spin-polarised, light settings): 46 s on 4 vCPUs (AMD EPYC)"}], "GGAs": [{"method": "AM05", "program": "VASP 6.6.1", "values": {"volume": 15.82, "a": 5.232, "c": 4.003}, "magnetic_order": "none"}, {"method": "BLYP", "program": "our DFT code", "values": {"volume": 17.02, "a": 5.384, "c": 4.068}, "magnetic_order": "antiferromagnetic, undecided", "vCPU_hours": 1.2, "longest_run": "Our DFT code, BLYP relaxation (12 atoms, 600 k-points, spin-polarised, 4 steps): 63 s on 16 vCPUs (AMD EPYC)"}, {"method": "PBE", "program": "our DFT code", "values": {"volume": 16.34, "a": 5.291, "c": 4.043}, "magnetic_order": "none", "vCPU_hours": 0.34, "longest_run": "Our DFT code, PBE single point (12 atoms, 240 k-points, spin-polarised, light settings): 66 s on 4 vCPUs (AMD EPYC)"}, {"method": "PBEsol", "program": "our DFT code", "values": {"volume": 15.8, "a": 5.232, "c": 3.998}, "magnetic_order": "none", "vCPU_hours": 0.29, "longest_run": "Our DFT code, PBEsol single point (12 atoms, 240 k-points, spin-polarised, light settings): 53 s on 4 vCPUs (AMD EPYC)"}, {"method": "revPBE", "program": "our DFT code", "values": {"volume": 16.63, "a": 5.323, "c": 4.068}, "magnetic_order": "none", "vCPU_hours": 0.71, "longest_run": "Our DFT code, revPBE single point (12 atoms, 240 k-points, spin-polarised, light settings): 77 s on 4 vCPUs (AMD EPYC)"}, {"method": "RPBE", "program": "our DFT code", "values": {"volume": 16.74, "a": 5.334, "c": 4.077}, "magnetic_order": "none", "vCPU_hours": 1.2, "longest_run": "Our DFT code, RPBE single point (12 atoms, 240 k-points, spin-polarised, light settings): 1.9 min on 4 vCPUs (AMD EPYC)"}], "GGAs with dispersion forces": [{"method": "BEEF-vdW", "program": "VASP 6.6.1", "values": {"volume": 16.47, "a": 5.304, "c": 4.056}, "magnetic_order": "none"}, {"method": "optB86b-vdW", "program": "VASP 6.6.1", "values": {"volume": 16.08, "a": 5.263, "c": 4.021}, "magnetic_order": "none"}, {"method": "optB88-vdW", "program": "VASP 6.6.1", "values": {"volume": 16.29, "a": 5.293, "c": 4.029}, "magnetic_order": "none"}, {"method": "PBE+D3", "program": "our DFT code", "values": {"volume": 15.76, "a": 5.223, "c": 4.002}, "magnetic_order": "none", "vCPU_hours": 0.3, "longest_run": "Our DFT code, PBE+D3 single point (12 atoms, 240 k-points, spin-polarised, light settings): 58 s on 4 vCPUs (AMD EPYC)"}, {"method": "rev-vdW-DF2", "program": "VASP 6.6.1", "values": {"volume": 16.1, "a": 5.266, "c": 4.022}, "magnetic_order": "none"}, {"method": "revPBE+D3", "program": "our DFT code", "values": {"volume": 15.54, "a": 5.194, "c": 3.99}, "magnetic_order": "none", "vCPU_hours": 0.18, "longest_run": "Our DFT code, revPBE+D3 single point (12 atoms, 240 k-points, spin-polarised, light settings): 58 s on 4 vCPUs (AMD EPYC)"}, {"method": "rVV10", "program": "VASP 6.6.1", "values": {"volume": 16.47, "a": 5.302, "c": 4.059}, "magnetic_order": "none"}, {"method": "vdW-DF-cx", "program": "VASP 6.6.1", "values": {"volume": 15.96, "a": 5.253, "c": 4.008}, "magnetic_order": "none"}, {"method": "vdW-DF2", "program": "VASP 6.6.1", "values": {"volume": 17.23, "a": 5.395, "c": 4.102}, "magnetic_order": "none"}, {"method": "vdW-DF3-opt2", "program": "VASP 6.6.1", "values": {"volume": 16.07, "a": 5.264, "c": 4.018}, "magnetic_order": "none"}], "meta-GGAs": [{"method": "LAK", "program": "VASP 6.6.1", "values": {"volume": 16.82, "a": 5.343, "c": 4.082}, "magnetic_order": "antiferromagnetic, undecided"}, {"method": "revTPSS", "program": "VASP 6.6.1", "values": {"volume": 15.8, "a": 5.225, "c": 4.01}, "magnetic_order": "none"}, {"method": "r²SCAN", "program": "our DFT code", "values": {"volume": 16.11, "a": 5.267, "c": 4.023}, "magnetic_order": "antiferromagnetic", "vCPU_hours": 1.8, "longest_run": "Our DFT code, r²SCAN single point (12 atoms, 600 k-points, spin-polarised): 2.1 min on 16 vCPUs (Intel Xeon)"}, {"method": "r²SCAN", "program": "VASP 6.6.1", "values": {"volume": 16.16, "a": 5.276, "c": 4.023}, "magnetic_order": "antiferromagnetic"}, {"method": "r²SCAN+D3", "program": "our DFT code", "values": {"volume": 15.83, "a": 5.233, "c": 4.005}, "magnetic_order": "antiferromagnetic", "vCPU_hours": 2.9, "longest_run": "Our DFT code, r²SCAN+D3 single point (12 atoms, 650 k-points, spin-polarised): 4.5 min on 16 vCPUs (Intel Xeon)"}, {"method": "r²SCAN+D4", "program": "our DFT code", "values": {"volume": 15.95, "a": 5.247, "c": 4.012}, "magnetic_order": "antiferromagnetic", "vCPU_hours": 2.6, "longest_run": "Our DFT code, r²SCAN+D4 single point (12 atoms, 240 k-points, spin-polarised, light settings): 3.4 min on 16 vCPUs (Intel Xeon)"}, {"method": "r²SCAN+rVV10", "program": "our DFT code", "values": {"volume": 15.93, "a": 5.247, "c": 4.01}, "magnetic_order": "antiferromagnetic", "vCPU_hours": 1.5, "longest_run": "Our DFT code, r²SCAN+rVV10 single point (12 atoms, 600 k-points, spin-polarised): 2.2 min on 16 vCPUs (AMD EPYC)"}], "hybrid functionals": [{"method": "B3LYP", "program": "our DFT code", "values": {"volume": 17.02, "a": 5.407, "c": 4.034}, "magnetic_order": "ferromagnetic, undecided", "vCPU_hours": 21, "longest_run": "Our DFT code, B3LYP relaxation (12 atoms, 108 k-points, spin-polarised, 5 steps): 21 min on 16 vCPUs (AMD EPYC)"}, {"method": "HSE06", "program": "our DFT code", "values": {"volume": 16.55, "a": 5.347, "c": 4.01}, "magnetic_order": "ferromagnetic", "vCPU_hours": 22, "longest_run": "Our DFT code, HSE06 single point (12 atoms, 108 k-points, spin-polarised): 26 min on 16 vCPUs (Intel Xeon)"}, {"method": "HSE06+D3", "program": "our DFT code", "values": {"volume": 15.76, "a": 5.253, "c": 3.956}, "magnetic_order": "antiferromagnetic, undecided", "vCPU_hours": 20, "longest_run": "Our DFT code, HSE06+D3 single point (12 atoms, 108 k-points, spin-polarised): 25 min on 16 vCPUs (AMD EPYC)"}, {"method": "HSEsol", "program": "our DFT code", "values": {"volume": 16.15, "a": 5.304, "c": 3.978}, "magnetic_order": "antiferromagnetic, undecided", "vCPU_hours": 12, "longest_run": "Our DFT code, HSEsol relaxation (12 atoms, 108 k-points, spin-polarised, 5 steps): 10 min on 16 vCPUs (AMD EPYC)"}, {"method": "PBE0", "program": "our DFT code", "values": {"volume": 16.52, "a": 5.343, "c": 4.01}, "magnetic_order": "ferromagnetic, undecided", "vCPU_hours": 21, "longest_run": "Our DFT code, PBE0 single point (12 atoms, 108 k-points, spin-polarised): 35 min on 16 vCPUs (AMD EPYC)"}, {"method": "r²SCAN0", "program": "our DFT code", "values": {"volume": 16.39, "a": 5.334, "c": 3.992}, "magnetic_order": "ferromagnetic, undecided", "vCPU_hours": 24, "longest_run": "Our DFT code, r²SCAN0 single point (12 atoms, 108 k-points, spin-polarised): 31 min on 16 vCPUs (Intel Xeon)"}, {"method": "r²SCANh", "program": "our DFT code", "values": {"volume": 16.36, "a": 5.316, "c": 4.011}, "magnetic_order": "ferromagnetic, undecided", "vCPU_hours": 14, "longest_run": "Our DFT code, r²SCANh relaxation (12 atoms, 108 k-points, spin-polarised, 5 steps): 18 min on 16 vCPUs (AMD EPYC)"}]}, "without_a_value": [{"methods": ["PBE+U in our DFT code"], "why": "Our set-up doesn't run it: PBE+U's Hubbard U and elements' energies were fitted to oxides, and don't hold in an alloy."}, {"methods": ["SCAN in VASP"], "why": "Our set-up doesn't run it."}, {"methods": ["MS2 in VASP"], "why": "It gave no result. The electrons settled in another state when the bands were calculated."}, {"methods": ["OFR2 in VASP"], "why": "It gave no result. The electrons did not reach self-consistency."}]}